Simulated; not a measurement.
{"formula": "Rb2Ag4S3", "space_group": "C2/m", "property": "point defect", "of": {"defect": "N on S's site", "site": ["S", "4i", 0.3614, 0, 0.4596]}, "method": {"name": "r²SCAN supercell at one k-point, searched from several starting structures in PBEsol, corrected for its size, and set against HSE06's band edges", "program": "VASP 6.6.1, with our DFT code for the band edges and the permittivity, and pydefect 0.10.1 for the correction", "known_error": "Twenty-four acceptors' levels were 0.26 eV from measured ones on average, and mostly too deep; formation energies were 0.5 eV off for Schottky and Frenkel pairs, nearly all in halides, and a like calculation of neutral oxygen vacancies was 0.8 eV off."}, "notes": ["Only the nearest neighbours are listed, so longer bonds may be left out.", "The remaining notes are on the crystal's structure and ground state.", "r²SCAN puts Cu's and Ag's filled d levels too high, so such a compound's gap is typically 0.6 to 1.1 eV too narrow, and can close."], "caution": "Some of these results are doubtful; see the notes after them.", "structure": {"cell": {"a": 18.093, "b": 4.3, "c": 11.851, "beta": 108.39}, "sites": [["Rb", "4i", 0.1688, 0, 0.3407], ["Rb", "4i", 0.3113, 0, 0.1581], ["Ag", "4i", 0.0841, 0, 0.5833], ["Ag", "4i", 0.0873, 0, 0.0079], ["Ag", "4i", 0.4813, 0, 0.8688], ["Ag", "4i", 0.4882, 0, 0.6258], ["S", "4i", 0.0324, 0, 0.7742], ["S", "4i", 0.347, 0, 0.8929], ["S", "4i", 0.3614, 0, 0.4596]], "relaxed_in": "r²SCAN", "starting_structure": "a calculated one from the Materials Project"}, "values": {"stable_charges": null, "transition_levels": null, "formation_energy_with_fermi_level_at_valence_band_top_eV": null, "formation_energy_with_fermi_level_in_mid_gap_eV": null}, "ground_state": {"method": "r²SCAN", "program": "our DFT code", "energy_above_hull_meV_per_atom": 1, "magnetic_order": "none"}, "notes_on_the_results": {"notes": ["Charges from +1 to −1 were calculated, in a supercell of 54 atoms whose images lie 11.1 Å apart. There, at one mean-value k-point, away from Γ, VASP relaxed ten defect structures with PBEsol, and then, with r²SCAN, the best at each charge that the defect held. A relaxation stops, often at its first step in the second functional, once it is predicted to gain under 4 meV more in the first or 8 meV in the second, and that gain is counted. One that runs out of steps may have up to 50 meV left. The size correction (after Kumagai and Oba) uses a static permittivity of 8 to 22 by axis, from our DFT code's perturbation theory with r²SCAN. That functional gives this crystal a direct gap of only 0.44 eV, so the permittivity is a rough one, from a coarse k-mesh that avoids the points of high symmetry. Of three sites it is on the one that is lowest at a charge of −1, by 0.29 and 0.39 eV in PBEsol. Its other charges were started only there, and on another site its levels may differ.", "The band edges are HSE06's, by our DFT code, 0.9 eV apart. Aligned by the mean electrostatic potential, HSE06's valence-band top lies 0.42 eV below r²SCAN's, and its conduction-band bottom 0.10 eV above r²SCAN's, whose gap is 0.42 eV with the supercell's settings. Unless it is said below, a deep level stays put while those edges move, so its depth changes by that edge's shift.", "The defect's levels aren't settled, since at a charge of +1 the whole cell rearranged. Started from the same rearrangement, the perfect supercell gains nothing that matters in PBEsol, so the rearrangement is the defect's own, and reaches too far for this cell.", "The study goes on without counting those runs of the defect, so none of the numbers below is settled. That leaves no calculated state at a charge of +1, though one there may be stable. It may lie far lower, so any formation energy below may be far too high, and any charge beyond those that were calculated is a guess. As the Fermi level rises through the gap, the defect's charge goes from 0 to −1. (0/−1) is shallow: no deeper state of its hole was found, and a hydrogen-like model with a calculated band mass of 0.39 free-electron masses binds it by roughly 0.027 eV.", "At a charge of −1, it has 4 Ag at 2.07 to 2.29 Å and 1 Rb at 3.05 Å, where S had 4 Ag at 2.48 to 3.19 Å and 4 Rb at 3.32 to 3.40 Å (of which 3 Rb are now 3.69 to 3.96 Å away), and lies 0.6 Å off the site.", "Formation energy, not settled: 4.37 eV with the Fermi level in mid-gap (4.81 eV at the valence-band top and 3.90 eV at the conduction-band bottom), under the conditions of growth that favour the defect most, with chemical potentials, counted from the elements at 0 K, of −1.03 eV for N and −0.60 eV for S, in equilibrium with elemental Ag, N₂ gas at 1000 K and 1 bar, solid RbAgS from Alexandria and solid RbAg₅S₃ from the Materials Project. These energies put the crystal 1 meV per atom above its competing phases of other formulas, which is within the functional's error, so it is taken as level with them, which narrows the chemical potentials' range or fixes them.", "At a charge of +1 at least one starting structure didn't settle, or rearranged the whole cell, and is left out.", "These further numbers aren't settled. A state at a charge of +1 isn't counted, since the whole cell rearranged. If it is counted, then by r²SCAN's own states, at +1 and −1, the uncounted state at a charge of +1 misses being stable by 0.09 eV."]}, "run_times": {"this_property": ["Our DFT code, r²SCAN single point (18 atoms, 24 k-points): 15 s on 4 vCPUs (AMD EPYC).", "Our DFT code, HSE06 single point, 2 runs (18 atoms, 60 k-points): 3.3 to 4.1 min each on 32 vCPUs (AMD EPYC).", "Our DFT code, r²SCAN single point with band energies (18 atoms, 60 k-points, bands at 4 k-points): 25 s on 4 vCPUs (AMD EPYC).", "Our DFT code, r²SCAN DFPT permittivity and Born charges with their ground state (18 atoms, 25 k-points): 4.7 min on 16 vCPUs (AMD EPYC).", "Our DFT code, r²SCAN DFPT Γ-point phonons with their ground state (18 atoms, 25 k-points): 23 min on 16 vCPUs (AMD EPYC).", "pydefect, finite-size charge corrections, 10 runs: 2 to 3 s each on 4 vCPUs (AMD EPYC), summing to 27 s.", "Its runs, timed or not, include those on the perfect crystal, and any on an element, but not those behind its hull of competing phases."]}}